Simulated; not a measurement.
{"material": "amorphous Co₆₅Ni₂₀P₁₅", "nominal_atomic_percent": {"Co": 65.0, "Ni": 20.0, "P": 15.0}, "how_its_cells_were_made": "The learned potential PET-OMat-S 1.0 cooled 4 melts of about 100 atoms (starting temperature 1600 to 1800 K) at 18 to 19 K/ps, with its pressure corrected to DFT's, to 45% of their starting temperature, and then to 300 K in a few ps. VASP, in r²SCAN at one k-point, with collinear spin from a ferromagnetic start, then relaxed each glass's atoms and volume at 0 K. So fast a quench leaves more disorder than a real glass has, and the composition may really crystallise or unmix.", "cell": "Number 3 of 4. One cell's values scatter about the glass's.", "atoms_in_the_cell": {"Co": 65, "Ni": 20, "P": 15}, "structure": {"method": "A learned potential's quench, relaxed in r²SCAN by VASP.", "cubic_cell_side_angstrom": 10.307, "positions_angstrom": {"Co": [[9.89, 10.25, 7.42], [4.93, 8.2, 1.77], [6.89, 7.07, 3.04], [3.69, 7.06, 8.27], [7.15, 7.85, 5.42], [3.12, 9.71, 8.0], [2.99, 9.47, 5.42], [5.64, 0.34, 1.6], [6.16, 2.45, 8.15], [4.34, 10.0, 3.57], [8.42, 2.18, 4.08], [0.07, 6.21, 6.41], [2.04, 3.25, 8.21], [7.23, 10.28, 7.14], [3.77, 1.65, 2.14], [0.72, 4.36, 1.65], [9.38, 8.31, 6.03], [1.14, 9.32, 9.49], [6.89, 6.58, 0.41], [4.92, 7.72, 4.44], [0.57, 6.34, 2.91], [0.63, 9.98, 5.39], [6.86, 5.41, 4.71], [9.64, 0.86, 9.8], [9.27, 8.62, 0.44], [3.03, 7.74, 0.24], [2.37, 5.44, 7.11], [0.39, 0.02, 1.3], [3.79, 1.74, 8.36], [0.21, 6.36, 0.25], [2.96, 7.8, 3.1], [8.33, 10.15, 4.81], [0.04, 5.02, 8.55], [4.77, 0.87, 6.25], [2.55, 5.87, 1.73], [4.58, 5.67, 0.46], [6.26, 4.06, 10.21], [1.05, 7.68, 4.74], [0.57, 4.74, 4.51], [6.27, 1.21, 3.67], [4.67, 5.98, 2.85], [1.43, 8.25, 7.05], [4.37, 3.44, 6.7], [8.27, 0.22, 1.95], [9.8, 2.55, 7.85], [4.23, 2.17, 4.41], [9.37, 8.63, 3.23], [8.76, 4.59, 0.51], [4.19, 4.17, 8.87], [0.6, 3.07, 10.05], [8.84, 4.45, 3.08], [2.87, 9.81, 1.6], [4.91, 3.68, 2.06], [8.05, 6.27, 6.86], [9.01, 6.5, 4.44], [4.72, 4.36, 4.52], [9.73, 7.74, 8.38], [6.79, 9.24, 3.14], [6.96, 8.89, 0.7], [6.82, 5.02, 2.04], [4.43, 9.84, 10.09], [1.49, 1.99, 1.85], [2.74, 3.8, 3.11], [2.45, 1.16, 10.2], [2.24, 5.27, 9.73]], "Ni": [[7.03, 2.43, 1.54], [2.42, 3.46, 5.46], [2.31, 1.26, 6.49], [7.06, 0.78, 9.86], [1.08, 8.14, 1.53], [2.82, 5.85, 4.56], [0.2, 2.14, 5.47], [5.94, 5.83, 8.56], [9.4, 2.35, 1.55], [7.12, 7.93, 8.47], [6.55, 2.7, 5.66], [8.82, 6.65, 1.9], [10.18, 0.74, 3.41], [8.75, 4.04, 5.9], [5.11, 8.69, 6.89], [2.98, 3.47, 0.62], [5.02, 6.08, 6.31], [7.97, 4.25, 8.38], [2.2, 1.15, 4.04], [4.94, 2.1, 0.08]], "P": [[1.52, 7.18, 8.92], [1.18, 1.12, 8.4], [3.27, 7.41, 6.08], [5.23, 7.73, 9.71], [6.7, 3.42, 3.56], [6.1, 9.8, 5.19], [8.47, 1.62, 6.32], [5.47, 0.28, 8.33], [1.46, 9.46, 3.35], [8.47, 6.22, 9.26], [8.44, 9.57, 8.89], [8.3, 2.63, 9.79], [6.43, 4.5, 6.86], [0.62, 4.02, 6.64], [0.21, 2.92, 3.42]]}}, "density": {"method": "The volume that VASP's r²SCAN gave after the learned potential's quench.", "known_error": "Against 31 measured amorphous metals it was 3% high on average, and its root-mean-square error in a change was 9%.", "g_per_cm3": 8.29}}